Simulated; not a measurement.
{"formula": "PdSiF6", "space_group": "R-3", "property": "band gap and magnetic moments under pressure", "method": {"name": "r²SCAN, from cells of slightly less and more volume with the shape and atoms relaxed, at 0 K", "program": "dft", "known_error": "In our tests of r²SCAN on nine mostly stiff crystals without moments, the gap's dE/d ln V was on average 1.0 eV from the measured one and its dE/dP 7 meV per GPa, though a soft crystal's error per GPa can be many times that, and those tests say nothing of a magnet's slopes."}, "notes": ["The remaining notes are on the crystal's structure and ground state.", "r²SCAN can choose the wrong magnetic order, or give one to a crystal that really has none."], "caution": "Some of these results are doubtful; see the notes after them.", "structure": {"cell": {"a": 4.914, "c": 13.374}, "sites": [["Pd", "3a", 0, 0, 0], ["Si", "3b", 0, 0, 0.5], ["F", "18f", -0.0028, 0.2804, 0.5729]], "relaxed_in": "r²SCAN", "starting_structure": "a calculated one from the Alexandria database"}, "values": {"gap_slope_with_pressure_meV_per_GPa": 4.9, "gap_slope_with_log_volume_eV": -0.19, "least_direct_gap_slope_with_log_volume_eV": -2.23, "log_moment_slope_with_log_volume": -0.01, "hydrostatic_bulk_modulus_GPa": 38.3}, "ground_state": {"method": "r²SCAN", "program": "dft", "energy_above_hull_meV_per_atom": 0, "band_gap_eV": 2.56, "magnetic_order": "ferromagnetic", "kind_of_order_is_decided_in_this_method": false}, "notes_on_the_results": {"notes": ["With 2% less and more volume (steps of 0.02 in ln V), and the shape and atoms relaxed, in the same magnetic order, the pressure changes by +0.84 and −0.69 GPa, which is a bulk modulus of 38.3 GPa. Each 1% of volume changes a by 0.46% and c by 0.07%.", "The r²SCAN gap changes by +3 meV when squeezed and by −4 meV when stretched, so dE/d ln V is −0.19 eV and dE/dP is 4.9 meV per GPa.", "The least direct gap changes by +44 meV when squeezed and by −45 meV when stretched, so its dE/d ln V is −2.23 eV and its dE/dP is 58.4 meV per GPa.", "The integral of the spin density's size, which is 0.26 μB per atom, changes by +0.02% when squeezed and by −0.02% when stretched, so d ln m/d ln V is −0.01. The net moment doesn't change.", "A slope of under 1 eV in the volume is within the method's error, so even its sign is unsure.", "The remaining notes are on the crystal's structure and ground state.", "The magnetic order is undecided, since the lowest states are too close to rank with confidence.", "The gap depends on the order: in r²SCAN and on the same k-points, another state, with opposed spins and no net moment, has a gap that is 0.05 eV wider.", "Without a U, the gap in r²SCAN of a compound with moments on an open d shell can be several times too narrow."]}, "run_times": {"this_property": ["r²SCAN relaxation in a fixed cell, 7 runs (8 atoms, 432 k-points, spin-polarised): from 7 s to 12 s (both of those: 4 steps) on 16 vCPUs (AMD EPYC), summing to 64 s.", "r²SCAN single point with band energies, 2 runs (8 atoms, 432 k-points, bands at 41 k-points, spin-polarised): 13 to 15 s each on 4 vCPUs (AMD EPYC).", "r²SCAN single point with band energies (8 atoms, 432 k-points, bands at 41 k-points, spin-polarised): 7 s on 16 vCPUs (AMD EPYC).", "Together these used 21 vCPU-minutes."]}}